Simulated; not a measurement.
{"formula": "YRuRh", "space_group": "Imma", "property": "orbital make-up of the electronic states", "method": {"name": "r²SCAN, with Löwdin's projections of the states", "program": "our DFT code", "known_error": "In our tests on 61 crystals, our DFT code and VASP agreed within 0.05 eV on a centre and 1 point on a share nine times in ten, but another choice of orbitals often changes a share by 10 to 60% of itself, and typically moves a centre by 0.1 eV, or by 0.3 for an early metal's d and 0.7 for a metal's p."}, "notes": ["Our DFT code projects the states on free atoms' orbitals, made orthogonal by Löwdin's method, and our own script averages over energy, so counts and shares are approximate.", "A shell's centre is the mean energy of the middle 80% of its filled states, over all its element's atoms, and its marks are the means around their 10% and 90% points. Its count includes its share of the bonds, so a formally empty shell has one too.", "Energies are from the Fermi level, and states are counted down to −12 eV, or −17 for Y 4d. A shell may have gaps between its marks, so its centre is a mean and needn't be a level. Weight in a distant band can pull a mark far out, and the centre too.", "Densities of states are of both spins, and are converged to about 5%, except beside narrow peaks and in dips. Those at the Fermi level are averaged over about 0.1 eV, so beside a steep edge they take in its tail.", "The rest of the states lies in shells that aren't named, such as most elements' outer s, or in no orbital, as between the atoms. Most metals' empty p shells aren't projected on, so their neighbours' counts and shares take in part of that weight.", "The d shell of Y is wide enough to take in part of the neighbours' states, so its weight in the filled states and at the Fermi level can be too high."], "values": {"filled_shells": {"Y 4d": {"electrons_per_atom": 2.0, "centre_eV": -2.43, "lower_mark_eV": -4.3, "upper_mark_eV": -0.7}, "Ru 4d": {"electrons_per_atom": 7.3, "centre_eV": -2.53, "lower_mark_eV": -4.5, "upper_mark_eV": -0.5}, "Rh 4d": {"electrons_per_atom": 8.3, "centre_eV": -2.58, "lower_mark_eV": -4.3, "upper_mark_eV": -0.7}}, "states_at_the_fermi_level_per_eV_per_atom": 0.74, "mean_states_per_eV_per_atom_in_ranges_from_the_fermi_level": {"−1.5 to 0 eV": 1.14, "−0.3 to 0 eV": 0.98, "0 to 0.3 eV": 0.61, "0 to 1.5 eV": 0.74}, "shares_at_the_fermi_level_percent": {"Ru 4d": 49, "Rh 4d": 31, "Y 4d": 13, "the rest": 7}, "states_at_the_fermi_level_per_eV_per_atom_of_its_element": {"Y 4d": 0.29, "Ru 4d": 1.1, "Rh 4d": 0.69}}, "structure": {"cell": {"a": 4.987, "b": 5.407, "c": 7.857}, "sites": [["Y", "4e", 0, 0.25, 0.6205], ["Ru", "4c", 0.25, 0.25, 0.25], ["Rh", "4a", 0, 0, 0]], "relaxed_in": "r²SCAN", "starting_structure": "a calculated one from the Alexandria database"}, "ground_state": {"method": "r²SCAN", "program": "our DFT code", "energy_above_hull_meV_per_atom": 43, "magnetic_order": "none"}, "notes_on_the_results": {"notes": ["Within 1.5 eV of the Fermi level the density of states, per eV and atom and averaged over about 0.1 eV, is highest (1.39) at −1.20 eV. Within 1.5 eV of the Fermi level it is lowest (0.58) at +0.25 eV."]}, "run_times": {"this_property": ["Our DFT code, r²SCAN single point with density of states (6 atoms, 10×10×10 k-mesh, 18×18×18 k-mesh for the density of states): 20 s on 16 vCPUs (AMD EPYC)."]}}